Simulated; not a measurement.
{"formula": "Cu5Au", "space_group": "Cmmm", "property": "Mössbauer parameters", "of": {"nucleus": "197Au"}, "method": {"name": "r²SCAN", "program": "dft", "known_error": "Those of linear gold(I) were 11 to 38% too small, and those of square-planar gold(III) up to 1.9 mm/s off, most of all where the measured one is near zero."}, "notes": ["Spin–orbit coupling is left out, which can move the gradients at and beside Au. In our tests it moved some heavy elements' by next to nothing, and Bi's in Bi₂Se₃ by over half.", "The line was fitted to shifts from −1.47 to +2.45 mm/s, so one outside that range may be further off."], "values": {"sites": {"Au": {"isomer_shift_mm_per_s": null, "quadrupole_splitting_mm_per_s": -0.07}}}, "structure": {"cell": {"a": 3.688, "b": 11.039, "c": 3.689}, "sites": [["Cu", "2a", 0, 0, 0], ["Cu", "4i", 0, 0.3276, 0], ["Cu", "4j", 0, 0.1725, 0.5], ["Au", "2c", 0.5, 0, 0.5]], "relaxed_in": "r²SCAN", "starting_structure": "a calculated one from the Alexandria database"}, "ground_state": {"method": "r²SCAN", "program": "dft", "energy_above_hull_meV_per_atom": 8, "magnetic_order": "none"}, "notes_on_the_results": {"notes": ["The parameters are for atoms at rest. Velocities are for the γ ray of 77.3 keV. The splitting has the sign of eQVzz, for the ground level's tabulated quadrupole moment Q of +547 mb (Stone, IAEA, INDC(NDS)-0833, 2021).", "At Au the isomer shift comes out as +2.87 mm/s.", "At Au, a coarser mesh of k-points changes the quadrupole splitting by 0.02 mm/s.", "So its gradient, in 10²¹ V/m², isn't given as a value: Vzz = −0.59 along b and η = 0.53.", "By Löwdin's projections in the DFT code, Au's d orbitals hold 9.74 electrons, and dxy + dx²−y² − (dxz + dyz)/2 − dz² is 0.00, with z along the axis of Vzz. These counts move charge from anions to cations, so they compare only between sites with like neighbours, and to about 0.03 electron. A positive imbalance makes Vzz more positive, but uneven p orbitals, which aren't counted, often outweigh it.", "The isomer shift is against a source in Pt, from the density at the nucleus by a straight line that is fitted to the measured shifts of 12 sites. It misses those by nearly a fifth of their range, so the shift isn't given as a value."]}, "run_times": {"this_property": ["r²SCAN single point with electric field gradients (6 atoms, 5,346 k-points): 1.9 min on 4 vCPUs (Intel Xeon).", "r²SCAN single point with electric field gradients on a coarser k-mesh as a check (6 atoms, 2,304 k-points): 14 s on 4 vCPUs (Intel Xeon).", "r²SCAN single point (6 atoms, 1,200 k-points): 33 s on 4 vCPUs (AMD EPYC).", "Together these used 11 vCPU-minutes."]}}